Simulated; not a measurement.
{"formula": "RbOH·H2O", "space_group": "Cmc2_1", "property": "band gap under pressure", "method": {"name": "r²SCAN, from cells of slightly less and more volume with the shape and atoms relaxed, at 0 K", "program": "dft", "known_error": "In our tests of r²SCAN on nine mostly stiff crystals without moments, the gap's dE/d ln V was on average 1.0 eV from the measured one and its dE/dP 7 meV per GPa, though a soft crystal's error per GPa can be many times that."}, "notes": ["The remaining notes are on the crystal's structure and ground state.", "The gap in r²SCAN is typically 20 to 30% too narrow, by our tests."], "structure": {"cell": {"a": 4.225, "b": 10.909, "c": 5.973}, "sites": [["Rb", "4a", 0, 0.1526, 0], ["O", "4a", 0, 0.1592, 0.4905], ["O", "4a", 0, 0.4666, 0.1015], ["H", "4a", 0, 0.4892, 0.2582], ["H", "8b", 0.1914, 0.1088, 0.5355]], "relaxed_in": "r²SCAN", "starting_structure": "a calculated one from the Materials Project"}, "values": {"gap_slope_with_pressure_meV_per_GPa": 213, "gap_slope_with_log_volume_eV": -5.13, "least_direct_gap_slope_with_log_volume_eV": -4.74, "hydrostatic_bulk_modulus_GPa": 24.1}, "ground_state": {"method": "r²SCAN", "program": "dft", "energy_above_hull_meV_per_atom": 0, "band_gap_eV": 5.06, "magnetic_order": "none"}, "notes_on_the_results": {"notes": ["With 2% less and more volume (steps of 0.02 in ln V), and the shape and atoms relaxed, the pressure changes by +0.51 and −0.46 GPa, which is a bulk modulus of 24.1 GPa. Each 1% of volume changes a by 0.06%, b by 0.58% and c by 0.35%.", "The r²SCAN gap changes by +102 meV when squeezed and by −104 meV when stretched, so dE/d ln V is −5.13 eV and dE/dP is 213.1 meV per GPa.", "The least direct gap changes by +97 meV when squeezed and by −93 meV when stretched, so its dE/d ln V is −4.74 eV and its dE/dP is 196.8 meV per GPa."]}, "run_times": {"this_property": ["r²SCAN relaxation in a fixed cell, 8 runs (12 atoms, 300 k-points): from 6 s (3 steps) to 14 s (6 steps) on 16 vCPUs (AMD EPYC), summing to 83 s.", "r²SCAN single point with band energies, 3 runs (12 atoms): from 12 s (72 k-points, bands at 51 k-points) to 16 s (80 k-points, bands at 51 k-points) on 4 vCPUs (AMD EPYC), summing to 42 s.", "Together these used 25 vCPU-minutes."]}}